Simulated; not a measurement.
{"formula": "AgRu2(P2O7)2", "space_group": "P-1", "property": "surface energy and work function", "of": {"face": "(0 1 0)", "termination": "half a plane of AgRu, with O at 0.66 Å beneath it as cut"}, "method": {"name": "r²SCAN on a slab", "program": "dft", "known_error": "In our r²SCAN tests on four faces of Fe and Ni, work functions were 0.25 to 1.0 eV too low, and Fe's mean surface energy matched measurement; other magnets' are untested."}, "notes": ["The slab was started in the crystal's magnetic order, and no other was tried at the face.", "The surface stress is rough: in our test on one face of a metal, it went from 0.8 to 1.9 N/m with the mesh and the thickness.", "The moments are sizes, for each element's outermost atoms, however deep those lie. Each is within a sphere whose radius is about 0.4 of its atom's shortest bond, so a change in that bond at the face changes the value by that alone.", "The cut leaves half of one plane on each side, and a face that ends in a whole plane can have very different values.", "The slab is bare and stoichiometric. A learned potential (PET-OMat) chose its cut and starting positions, from which r²SCAN relaxed it, with its middle held. A reconstruction may have been missed, and no other thickness was tried.", "The remaining notes are on the crystal's structure and ground state.", "Without a U, r²SCAN can turn an insulating oxide or halide with moments into a metal.", "r²SCAN can give a metal moments that are too large, or that the real one lacks, and can choose the wrong order."], "caution": "The crystal's structure or ground state is in some doubt; see the notes after the results.", "values": {"surface_energy_J_per_m2": 1.18, "work_function_eV": 5.28, "tensile_surface_stress_averaged_over_directions_N_per_m": -1.0, "outer_atoms_move_out_from_slab_middle_A": {"Ag": -0.05, "Ru": -0.91}, "moment_within_spheres_of_topmost_atoms_μB": {"Ru": 0.55}, "their_moment_within_spheres_in_the_crystal_μB": {"Ru": 0.9}}, "structure": {"cell": {"a": 4.803, "b": 6.994, "c": 8.002, "alpha": 91.06, "beta": 92.6, "gamma": 105.75}, "sites": [["Ag", "1a", 0, 0, 0], ["Ru", "1b", 0, 0, 0.5], ["Ru", "1e", 0.5, 0.5, 0], ["P", "2i", 0.0212, 0.6266, 0.7547], ["P", "2i", 0.3822, 0.7643, 0.3015], ["O", "2i", 0.1347, 0.3264, 0.0915], ["O", "2i", 0.1182, 0.8033, 0.6473], ["O", "2i", 0.184, 0.9024, 0.3047], ["O", "2i", 0.2043, 0.5453, 0.3524], ["O", "2i", 0.278, 0.5478, 0.801], ["O", "2i", 0.3721, 0.1902, 0.5653], ["O", "2i", 0.4705, 0.7527, 0.1211]], "relaxed_in": "r²SCAN", "starting_structure": "a calculated one from the Open Quantum Materials Database", "slab": {"atoms": 84, "thickness_A": 13.5, "surface_cell": {"a": 8.0, "b": 9.61, "gamma": 92.6}}}, "ground_state": {"method": "r²SCAN", "program": "dft", "energy_above_hull_meV_per_atom": 0, "magnetic_order": "ferromagnetic"}, "notes_on_the_results": {"notes": ["The cut breaks 7.8 Ru–O (1.96 to 2.03 Å) and 2.6 Ag–O (2.29 Å) bonds per nm², besides 5.2 Ag–O (2.72 to 2.88 Å) contacts, for the two new faces together.", "Another cut of this face gives 1.26 J/m², as the mean of its two sides.", "The remaining notes are on the crystal's structure and ground state.", "The ground state leaves out spin–orbit coupling, which is strong on Ru, and can change or remove the moments, and with them the order and any gap."]}, "run_times": {"this_property": ["The learned potential PET-OMat, first guess at the structure, which DFT may not use (21 atoms): 13 s on 4 vCPUs (Intel Xeon).", "The learned potential PET-OMat, screening and relaxations of candidate slabs, 4 runs: from 4.0 min (at most 96 atoms, 1 face) to 9.5 min (at most 96 atoms, 13 faces) on 16 vCPUs (Intel Xeon), summing to 24 min.", "r²SCAN relaxation in a fixed cell, 5 runs (spin-polarised, cell with vacuum): from 6.3 min (42 atoms, 40 k-points, 9 steps) to 14 min (84 atoms, 20 k-points, 15 steps) on 16 vCPUs (AMD EPYC), summing to 45 min.", "r²SCAN single point, 10 runs (spin-polarised): from 2.0 min (21 atoms, 840 k-points) to 10 min (63 atoms, 72 k-points, cell with vacuum) on 16 vCPUs (AMD EPYC), summing to 52 min.", "Together these used 32 vCPU-hours.", "These runs were for 5 cuts of its faces together."]}}